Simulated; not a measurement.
{"formula": "P4N4Cl8", "space_group": "P4_2/n", "property": "band gap under pressure", "method": {"name": "r²SCAN+rVV10, from cells of slightly less and more volume with the shape and atoms relaxed, at 0 K", "program": "dft", "known_error": "In our tests of r²SCAN on nine mostly stiff crystals without moments, the gap's dE/d ln V was on average 1.0 eV from the measured one and its dE/dP 7 meV per GPa, though a soft crystal's error per GPa can be many times that."}, "notes": ["Its molecules, chains or layers are only weakly bound to one another, so the modulus, and any slope per GPa, is rough.", "The remaining notes are on the crystal's structure and ground state.", "A real form can lie above another if it is made at high pressure or temperature. DFT can also misrank two forms, as r²SCAN puts rutile above anatase, and hcp Co above bcc.", "In a crystal of molecules, the gap in r²SCAN+rVV10 was typically 35 to 45% narrower than by G₀W₀ in our tests."], "caution": "Some of these results are doubtful; see the notes after them.", "values": {"gap_slope_with_pressure_meV_per_GPa": 11.2, "gap_slope_with_log_volume_eV": -0.14, "least_direct_gap_slope_with_log_volume_eV": -0.31, "hydrostatic_bulk_modulus_GPa": 12.2}, "structure": {"origin_choice": 2, "cell": {"a": 10.693, "c": 5.844}, "sites": [["P", "8g", 0.0729, 0.2038, 0.1877], ["N", "8g", 0.1111, 0.3455, 0.1658], ["Cl", "8g", 0.05, 0.1428, 0.8658], ["Cl", "8g", 0.0997, 0.8079, 0.6792]], "relaxed_in": "r²SCAN+rVV10", "starting_structure": "a measured one from the Crystallography Open Database"}, "ground_state": {"method": "r²SCAN+rVV10", "program": "dft", "energy_above_hull_meV_per_atom": 6, "band_gap_eV": 4.4, "magnetic_order": "none"}, "notes_on_the_results": {"notes": ["With 2% less and more volume (steps of 0.02 in ln V), and the shape and atoms relaxed, the pressure changes by +0.27 and −0.22 GPa, which is a bulk modulus of 12.2 GPa. Each 1% of volume changes a by 0.32% and c by 0.36%.", "The r²SCAN+rVV10 gap changes by +6 meV when squeezed and by 0 meV when stretched, so dE/d ln V is −0.14 eV and dE/dP is 11.2 meV per GPa. The two sides differ, so that slope is rough.", "The least direct gap changes by +9 meV when squeezed and by −3 meV when stretched, so its dE/d ln V is −0.31 eV and its dE/dP is 25.3 meV per GPa. The two sides differ, so that slope is rough.", "A slope of under 1 eV in the volume is within the method's error, so even its sign is unsure.", "The remaining notes are on the crystal's structure and ground state.", "The crystal lies 6 meV per atom above another structure of this formula, one from our own calculations in space group P4_1, whose strongest bonds, judged by their lengths, form chains."]}, "run_times": {"this_property": ["r²SCAN+rVV10 relaxation in a fixed cell, 5 runs (32 atoms, 72 k-points): from 7 s (1 step) to 45 s (6 steps) on 16 vCPUs, summing to 1.9 min.", "r²SCAN+rVV10 single point with band energies, 3 runs (32 atoms, 16 k-points, bands at 50 k-points): 14 to 27 s each on 16 vCPUs, summing to 59 s.", "Together these used 47 vCPU-minutes."]}}